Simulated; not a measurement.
{"series": "A molecule breaks one of a surface atom's bonds (the etchant: HF; the proton's relay: none; the surface: Si₀.₅Ge₀.₅(100)-(2×1), with one H on each dimer atom; the site: 2; the atom's end groups: H; the atom's bonds to the solid: 3; the kind of bond: one to the solid)", "what_changes": "the bond", "about": "These values are gathered from the members' own records, and the series may have further members that aren't given here. A pair of members is compared in the methods that have both. The methods disagree on it if two put it in opposite orders, each by more than any stated margin, and it's otherwise too close to tell if one is within that margin. Signs are counted likewise. A percentage is null where the mean size is within the margin. Agreement between methods doesn't show that they're right.", "quantities": [{"quantity": "the barrier from the lowest earlier minimum on the surface to the saddle, in eV", "methods_and_checks": ["Plane-wave PAW DFT on slabs in VASP 6.6.1, with no zero-point terms. A learned potential proposed the structures, r²SCAN+rVV10 converged them, and any other method is a single point on those. Where 17 saddles from the same search were set against experiments, mostly for small molecules on silicon and metals, r²SCAN+rVV10's energy from the gas was off by 0.38 eV on average (70% of their mean size), and too low in 16. Against seven measured activation energies of eliminations from silanes, halodisilanes and germanes in the gas, r²SCAN+rVV10 with zero-point terms was off by 0.18 eV on average (8%), and missed our mark on the changes between like reactions (0.28 eV off, or about 100% of their mean size). On those molecules ωB97M-V (7%) and CCSD(T) (5%) met our marks. The highest step of one atom's removal didn't predict the measured activation energies of eight whole etches of Si and SiO₂, and missed our mark. Three of those, all by halogens or their atoms, had a stage for which no path to a stable product was found, and the other five were off by 0.8 eV on average (about 80%). These checks, and any counts of repeated searches, are from calculations in our DFT code, another code. The quickest 26 of 28 steps that were searched afresh in both codes had the same sort of outcome, though in one a search found only a part of the path. Their r²SCAN+rVV10 barriers and other energies differed by a mean 0.018 eV (under 2%), and by at most 0.05 eV but for two reaction energies (0.13 and 0.28 eV), whose searches probably found different products. The other 2 weren't compared. RPBE has no dispersion term, so can put a state that dispersion binds, as it does a large adsorbed molecule, far too high. The methods' agreement is therefore also counted without it. A value “on a cluster” is a hybrid's on the slab, corrected to the named method on a cluster that is cut from it, and so isn't independent of that hybrid's."], "members": [{"member": "to *Ge (a back bond)", "note": "Its own record lists a doubt.", "r²SCAN+rVV10": 1.54, "HSE06-D3(BJ)": 1.68, "rev-vdW-DF2": 1.43, "RPBE": 1.55, "ωB97M-V on a cluster": 1.73}, {"member": "to *Si (a back bond)", "note": "Its own record lists a doubt.", "r²SCAN+rVV10": 1.61, "HSE06-D3(BJ)": 1.79, "rev-vdW-DF2": 1.5, "RPBE": 1.66, "ωB97M-V on a cluster": 1.83}], "agreement": {"margin": 0.03, "all methods but RPBE and ωB97M-V on a cluster": {"on_each_member's_sign": {"agree": 2, "disagree": 0}, "on_each_pair's_order": {"agree": 1, "disagree": 0}}, "all methods": {"on_each_member's_sign": {"agree": 2, "disagree": 0}, "on_each_pair's_order": {"agree": 1, "disagree": 0}}, "HSE06-D3(BJ) against r²SCAN+rVV10": {"on_each_member's_sign": {"agree": 2, "disagree": 0}, "on_each_pair's_order": {"agree": 1, "disagree": 0}, "mean_difference": 0.16, "mean_absolute_difference_as_percent_of_the_mean_size": 10.2, "mean_absolute_difference_in_changes_between_members_as_percent_of_their_mean_size": 57.1}, "rev-vdW-DF2 against r²SCAN+rVV10": {"on_each_member's_sign": {"agree": 2, "disagree": 0}, "on_each_pair's_order": {"agree": 1, "disagree": 0}, "mean_difference": -0.11, "mean_absolute_difference_as_percent_of_the_mean_size": 7.0, "mean_absolute_difference_in_changes_between_members_as_percent_of_their_mean_size": 0.0}, "RPBE against r²SCAN+rVV10": {"on_each_member's_sign": {"agree": 2, "disagree": 0}, "on_each_pair's_order": {"agree": 1, "disagree": 0}, "mean_difference": 0.03, "mean_absolute_difference_as_percent_of_the_mean_size": 1.9, "mean_absolute_difference_in_changes_between_members_as_percent_of_their_mean_size": 57.1}, "ωB97M-V on a cluster against r²SCAN+rVV10": {"on_each_member's_sign": {"agree": 2, "disagree": 0}, "on_each_pair's_order": {"agree": 1, "disagree": 0}, "mean_difference": 0.205, "mean_absolute_difference_as_percent_of_the_mean_size": 13.0, "mean_absolute_difference_in_changes_between_members_as_percent_of_their_mean_size": 42.9}}}, {"quantity": "the largest rise on the whole way from the reactants to the products, any desorption included, in eV", "methods_and_checks": ["Plane-wave PAW DFT on slabs in VASP 6.6.1, with no zero-point terms. A learned potential proposed the structures, r²SCAN+rVV10 converged them, and any other method is a single point on those. Where 17 saddles from the same search were set against experiments, mostly for small molecules on silicon and metals, r²SCAN+rVV10's energy from the gas was off by 0.38 eV on average (70% of their mean size), and too low in 16. Against seven measured activation energies of eliminations from silanes, halodisilanes and germanes in the gas, r²SCAN+rVV10 with zero-point terms was off by 0.18 eV on average (8%), and missed our mark on the changes between like reactions (0.28 eV off, or about 100% of their mean size). On those molecules ωB97M-V (7%) and CCSD(T) (5%) met our marks. The highest step of one atom's removal didn't predict the measured activation energies of eight whole etches of Si and SiO₂, and missed our mark. Three of those, all by halogens or their atoms, had a stage for which no path to a stable product was found, and the other five were off by 0.8 eV on average (about 80%). These checks, and any counts of repeated searches, are from calculations in our DFT code, another code. The quickest 26 of 28 steps that were searched afresh in both codes had the same sort of outcome, though in one a search found only a part of the path. Their r²SCAN+rVV10 barriers and other energies differed by a mean 0.018 eV (under 2%), and by at most 0.05 eV but for two reaction energies (0.13 and 0.28 eV), whose searches probably found different products. The other 2 weren't compared. RPBE has no dispersion term, so can put a state that dispersion binds, as it does a large adsorbed molecule, far too high. The methods' agreement is therefore also counted without it. A value “on a cluster” is a hybrid's on the slab, corrected to the named method on a cluster that is cut from it, and so isn't independent of that hybrid's."], "members": [{"member": "to *Ge (a back bond)", "note": "Its own record lists a doubt.", "r²SCAN+rVV10": 1.54, "HSE06-D3(BJ)": 1.68, "rev-vdW-DF2": 1.43, "RPBE": 1.55, "ωB97M-V on a cluster": 1.73}, {"member": "to *Si (a back bond)", "note": "Its own record lists a doubt.", "r²SCAN+rVV10": 1.61, "HSE06-D3(BJ)": 1.79, "rev-vdW-DF2": 1.5, "RPBE": 1.69, "ωB97M-V on a cluster": 1.83}], "agreement": {"margin": 0.03, "all methods but RPBE and ωB97M-V on a cluster": {"on_each_member's_sign": {"agree": 2, "disagree": 0}, "on_each_pair's_order": {"agree": 1, "disagree": 0}}, "all methods": {"on_each_member's_sign": {"agree": 2, "disagree": 0}, "on_each_pair's_order": {"agree": 1, "disagree": 0}}, "HSE06-D3(BJ) against r²SCAN+rVV10": {"on_each_member's_sign": {"agree": 2, "disagree": 0}, "on_each_pair's_order": {"agree": 1, "disagree": 0}, "mean_difference": 0.16, "mean_absolute_difference_as_percent_of_the_mean_size": 10.2, "mean_absolute_difference_in_changes_between_members_as_percent_of_their_mean_size": 57.1}, "rev-vdW-DF2 against r²SCAN+rVV10": {"on_each_member's_sign": {"agree": 2, "disagree": 0}, "on_each_pair's_order": {"agree": 1, "disagree": 0}, "mean_difference": -0.11, "mean_absolute_difference_as_percent_of_the_mean_size": 7.0, "mean_absolute_difference_in_changes_between_members_as_percent_of_their_mean_size": 0.0}, "RPBE against r²SCAN+rVV10": {"on_each_member's_sign": {"agree": 2, "disagree": 0}, "on_each_pair's_order": {"agree": 1, "disagree": 0}, "mean_difference": 0.045, "mean_absolute_difference_as_percent_of_the_mean_size": 2.9, "mean_absolute_difference_in_changes_between_members_as_percent_of_their_mean_size": 100.0}, "ωB97M-V on a cluster against r²SCAN+rVV10": {"on_each_member's_sign": {"agree": 2, "disagree": 0}, "on_each_pair's_order": {"agree": 1, "disagree": 0}, "mean_difference": 0.205, "mean_absolute_difference_as_percent_of_the_mean_size": 13.0, "mean_absolute_difference_in_changes_between_members_as_percent_of_their_mean_size": 42.9}}}, {"quantity": "the saddle's energy from the gas, in eV", "methods_and_checks": ["Plane-wave PAW DFT on slabs in VASP 6.6.1, with no zero-point terms. A learned potential proposed the structures, r²SCAN+rVV10 converged them, and any other method is a single point on those. Where 17 saddles from the same search were set against experiments, mostly for small molecules on silicon and metals, r²SCAN+rVV10's energy from the gas was off by 0.38 eV on average (70% of their mean size), and too low in 16. Against seven measured activation energies of eliminations from silanes, halodisilanes and germanes in the gas, r²SCAN+rVV10 with zero-point terms was off by 0.18 eV on average (8%), and missed our mark on the changes between like reactions (0.28 eV off, or about 100% of their mean size). On those molecules ωB97M-V (7%) and CCSD(T) (5%) met our marks. The highest step of one atom's removal didn't predict the measured activation energies of eight whole etches of Si and SiO₂, and missed our mark. Three of those, all by halogens or their atoms, had a stage for which no path to a stable product was found, and the other five were off by 0.8 eV on average (about 80%). These checks, and any counts of repeated searches, are from calculations in our DFT code, another code. The quickest 26 of 28 steps that were searched afresh in both codes had the same sort of outcome, though in one a search found only a part of the path. Their r²SCAN+rVV10 barriers and other energies differed by a mean 0.018 eV (under 2%), and by at most 0.05 eV but for two reaction energies (0.13 and 0.28 eV), whose searches probably found different products. The other 2 weren't compared. RPBE has no dispersion term, so can put a state that dispersion binds, as it does a large adsorbed molecule, far too high. The methods' agreement is therefore also counted without it. A value “on a cluster” is a hybrid's on the slab, corrected to the named method on a cluster that is cut from it, and so isn't independent of that hybrid's."], "members": [{"member": "to *Ge (a back bond)", "note": "Its own record lists a doubt.", "r²SCAN+rVV10": 1.3, "HSE06-D3(BJ)": 1.48, "rev-vdW-DF2": 1.22, "RPBE": 1.56, "ωB97M-V on a cluster": 1.53}, {"member": "to *Si (a back bond)", "note": "Its own record lists a doubt.", "r²SCAN+rVV10": 1.37, "HSE06-D3(BJ)": 1.6, "rev-vdW-DF2": 1.29, "RPBE": 1.69, "ωB97M-V on a cluster": 1.64}], "agreement": {"margin": 0.03, "all methods but RPBE and ωB97M-V on a cluster": {"on_each_member's_sign": {"agree": 2, "disagree": 0}, "on_each_pair's_order": {"agree": 1, "disagree": 0}}, "all methods": {"on_each_member's_sign": {"agree": 2, "disagree": 0}, "on_each_pair's_order": {"agree": 1, "disagree": 0}}, "HSE06-D3(BJ) against r²SCAN+rVV10": {"on_each_member's_sign": {"agree": 2, "disagree": 0}, "on_each_pair's_order": {"agree": 1, "disagree": 0}, "mean_difference": 0.205, "mean_absolute_difference_as_percent_of_the_mean_size": 15.4, "mean_absolute_difference_in_changes_between_members_as_percent_of_their_mean_size": 71.4}, "rev-vdW-DF2 against r²SCAN+rVV10": {"on_each_member's_sign": {"agree": 2, "disagree": 0}, "on_each_pair's_order": {"agree": 1, "disagree": 0}, "mean_difference": -0.08, "mean_absolute_difference_as_percent_of_the_mean_size": 6.0, "mean_absolute_difference_in_changes_between_members_as_percent_of_their_mean_size": 0.0}, "RPBE against r²SCAN+rVV10": {"on_each_member's_sign": {"agree": 2, "disagree": 0}, "on_each_pair's_order": {"agree": 1, "disagree": 0}, "mean_difference": 0.29, "mean_absolute_difference_as_percent_of_the_mean_size": 21.7, "mean_absolute_difference_in_changes_between_members_as_percent_of_their_mean_size": 85.7}, "ωB97M-V on a cluster against r²SCAN+rVV10": {"on_each_member's_sign": {"agree": 2, "disagree": 0}, "on_each_pair's_order": {"agree": 1, "disagree": 0}, "mean_difference": 0.25, "mean_absolute_difference_as_percent_of_the_mean_size": 18.7, "mean_absolute_difference_in_changes_between_members_as_percent_of_their_mean_size": 57.1}}}, {"quantity": "the adsorption energy, in eV", "methods_and_checks": ["Plane-wave PAW DFT on slabs in VASP 6.6.1, with no zero-point terms. A learned potential proposed the structures, r²SCAN+rVV10 converged them, and any other method is a single point on those. Where 17 saddles from the same search were set against experiments, mostly for small molecules on silicon and metals, r²SCAN+rVV10's energy from the gas was off by 0.38 eV on average (70% of their mean size), and too low in 16. Against seven measured activation energies of eliminations from silanes, halodisilanes and germanes in the gas, r²SCAN+rVV10 with zero-point terms was off by 0.18 eV on average (8%), and missed our mark on the changes between like reactions (0.28 eV off, or about 100% of their mean size). On those molecules ωB97M-V (7%) and CCSD(T) (5%) met our marks. The highest step of one atom's removal didn't predict the measured activation energies of eight whole etches of Si and SiO₂, and missed our mark. Three of those, all by halogens or their atoms, had a stage for which no path to a stable product was found, and the other five were off by 0.8 eV on average (about 80%). These checks, and any counts of repeated searches, are from calculations in our DFT code, another code. The quickest 26 of 28 steps that were searched afresh in both codes had the same sort of outcome, though in one a search found only a part of the path. Their r²SCAN+rVV10 barriers and other energies differed by a mean 0.018 eV (under 2%), and by at most 0.05 eV but for two reaction energies (0.13 and 0.28 eV), whose searches probably found different products. The other 2 weren't compared. RPBE has no dispersion term, so can put a state that dispersion binds, as it does a large adsorbed molecule, far too high. The methods' agreement is therefore also counted without it. A value “on a cluster” is a hybrid's on the slab, corrected to the named method on a cluster that is cut from it, and so isn't independent of that hybrid's."], "members": [{"member": "to *Ge (a back bond)", "note": "Its own record lists a doubt.", "r²SCAN+rVV10": -0.23, "HSE06-D3(BJ)": -0.2, "rev-vdW-DF2": -0.2, "RPBE": 0.01, "ωB97M-V on a cluster": -0.19}, {"member": "to *Si (a back bond)", "note": "Its own record lists a doubt.", "r²SCAN+rVV10": -0.24, "HSE06-D3(BJ)": -0.19, "rev-vdW-DF2": -0.2, "RPBE": 0.03, "ωB97M-V on a cluster": -0.19}], "agreement": {"margin": 0.03, "all methods but RPBE and ωB97M-V on a cluster": {"on_each_member's_sign": {"agree": 2, "disagree": 0}, "on_each_pair's_order": {"agree": 0, "disagree": 0, "too_close_to_tell": 1}}, "all methods": {"on_each_member's_sign": {"agree": 0, "disagree": 0, "too_close_to_tell": 2}, "on_each_pair's_order": {"agree": 0, "disagree": 0, "too_close_to_tell": 1}}, "HSE06-D3(BJ) against r²SCAN+rVV10": {"on_each_member's_sign": {"agree": 2, "disagree": 0}, "on_each_pair's_order": {"agree": 0, "disagree": 0, "too_close_to_tell": 1}, "mean_difference": 0.04, "mean_absolute_difference_as_percent_of_the_mean_size": 17.0, "mean_absolute_difference_in_changes_between_members_as_percent_of_their_mean_size": null}, "rev-vdW-DF2 against r²SCAN+rVV10": {"on_each_member's_sign": {"agree": 2, "disagree": 0}, "on_each_pair's_order": {"agree": 0, "disagree": 0, "too_close_to_tell": 1}, "mean_difference": 0.035, "mean_absolute_difference_as_percent_of_the_mean_size": 14.9, "mean_absolute_difference_in_changes_between_members_as_percent_of_their_mean_size": null}, "RPBE against r²SCAN+rVV10": {"on_each_member's_sign": {"agree": 0, "disagree": 0, "too_close_to_tell": 2}, "on_each_pair's_order": {"agree": 0, "disagree": 0, "too_close_to_tell": 1}, "mean_difference": 0.255, "mean_absolute_difference_as_percent_of_the_mean_size": 108.5, "mean_absolute_difference_in_changes_between_members_as_percent_of_their_mean_size": null}, "ωB97M-V on a cluster against r²SCAN+rVV10": {"on_each_member's_sign": {"agree": 2, "disagree": 0}, "on_each_pair's_order": {"agree": 0, "disagree": 0, "too_close_to_tell": 1}, "mean_difference": 0.045, "mean_absolute_difference_as_percent_of_the_mean_size": 19.1, "mean_absolute_difference_in_changes_between_members_as_percent_of_their_mean_size": null}}}, {"quantity": "the reaction energy, in eV", "methods_and_checks": ["Plane-wave PAW DFT on slabs in VASP 6.6.1, with no zero-point terms. A learned potential proposed the structures, r²SCAN+rVV10 converged them, and any other method is a single point on those. Where 17 saddles from the same search were set against experiments, mostly for small molecules on silicon and metals, r²SCAN+rVV10's energy from the gas was off by 0.38 eV on average (70% of their mean size), and too low in 16. Against seven measured activation energies of eliminations from silanes, halodisilanes and germanes in the gas, r²SCAN+rVV10 with zero-point terms was off by 0.18 eV on average (8%), and missed our mark on the changes between like reactions (0.28 eV off, or about 100% of their mean size). On those molecules ωB97M-V (7%) and CCSD(T) (5%) met our marks. The highest step of one atom's removal didn't predict the measured activation energies of eight whole etches of Si and SiO₂, and missed our mark. Three of those, all by halogens or their atoms, had a stage for which no path to a stable product was found, and the other five were off by 0.8 eV on average (about 80%). These checks, and any counts of repeated searches, are from calculations in our DFT code, another code. The quickest 26 of 28 steps that were searched afresh in both codes had the same sort of outcome, though in one a search found only a part of the path. Their r²SCAN+rVV10 barriers and other energies differed by a mean 0.018 eV (under 2%), and by at most 0.05 eV but for two reaction energies (0.13 and 0.28 eV), whose searches probably found different products. The other 2 weren't compared. RPBE has no dispersion term, so can put a state that dispersion binds, as it does a large adsorbed molecule, far too high. The methods' agreement is therefore also counted without it. A value “on a cluster” is a hybrid's on the slab, corrected to the named method on a cluster that is cut from it, and so isn't independent of that hybrid's."], "members": [{"member": "to *Ge (a back bond)", "note": "Its own record lists a doubt. It's to the lowest product found. The path's own is -0.37 eV in r²SCAN+rVV10. ", "r²SCAN+rVV10": -0.49, "HSE06-D3(BJ)": -0.31, "rev-vdW-DF2": -0.38, "RPBE": -0.03}, {"member": "to *Si (a back bond)", "note": "Its own record lists a doubt. It's to the lowest product found. The path's own is -0.62 eV in r²SCAN+rVV10. ", "r²SCAN+rVV10": -0.74, "HSE06-D3(BJ)": -0.55, "rev-vdW-DF2": -0.65, "RPBE": -0.32}], "agreement": {"margin": 0.03, "all methods but RPBE": {"on_each_member's_sign": {"agree": 2, "disagree": 0}, "on_each_pair's_order": {"agree": 1, "disagree": 0}}, "all methods": {"on_each_member's_sign": {"agree": 1, "disagree": 0, "too_close_to_tell": 1}, "on_each_pair's_order": {"agree": 1, "disagree": 0}}, "HSE06-D3(BJ) against r²SCAN+rVV10": {"on_each_member's_sign": {"agree": 2, "disagree": 0}, "on_each_pair's_order": {"agree": 1, "disagree": 0}, "mean_difference": 0.185, "mean_absolute_difference_as_percent_of_the_mean_size": 30.1, "mean_absolute_difference_in_changes_between_members_as_percent_of_their_mean_size": 4.0}, "rev-vdW-DF2 against r²SCAN+rVV10": {"on_each_member's_sign": {"agree": 2, "disagree": 0}, "on_each_pair's_order": {"agree": 1, "disagree": 0}, "mean_difference": 0.1, "mean_absolute_difference_as_percent_of_the_mean_size": 16.3, "mean_absolute_difference_in_changes_between_members_as_percent_of_their_mean_size": 8.0}, "RPBE against r²SCAN+rVV10": {"on_each_member's_sign": {"agree": 1, "disagree": 0, "too_close_to_tell": 1}, "on_each_pair's_order": {"agree": 1, "disagree": 0}, "mean_difference": 0.44, "mean_absolute_difference_as_percent_of_the_mean_size": 71.5, "mean_absolute_difference_in_changes_between_members_as_percent_of_their_mean_size": 16.0}}}]}